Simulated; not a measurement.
{"film": "amorphous In–Si oxide (In:Si = 5:1)", "defect": "an oxygen vacancy", "method": "Plane-wave PAW DFT in our DFT code, at the one k-point (¼, ¼, ¼) and at the film's own fixed lattice. r²SCAN found the structures, with the middle of a smooth cutoff at 330 eV in the searches and then at 540 eV. HSE06, DD-PBE0 and HISS are single points at those structures, at 510 eV. DD-PBE0 has 1/ε∞ = 0.274 of exact exchange, by the film's calculated ε∞, and HISS is a double range-separated hybrid. An even number of electrons was relaxed without spin, and then tested for a lower magnetic state in r²SCAN, but in the hybrids only at saddles with a narrow gap. \"HSE06, relaxed\" is no single point, but has each structure converged again in HSE06. At each charge DFT relaxed starting structures about the site, and for a full shell that stayed there a learned potential proposed more. The lowest form at the site was taken, which needn't be the lowest in the cell. Where hops were searched, it then settled, step by step, into any lower minimum that it reaches with its electrons kept, either over less than 0.2 eV or, if that minimum is no hop away, by a way no higher than its lowest hop. Values are for the settled form unless they say otherwise. A vacancy lies at that O site of the perfect film which is left over when all O are matched to those by the least movement, so it can move while trapped electrons stay on some of the same metals. An ionised one often settles at another site, and its main level then includes that move. Annealing, which wasn't done, would let an ionised one find lower sites and the glass close up further about it, and so raise its levels. Where no other start held two electrons, some moved metals or an O by 1 to 3 Å to make room for them, and how fast such a form arises is unknown. A formation energy has the Fermi level at the conduction edge, counts O from ½O₂ and H from ½H₂ at rest, and has Kumagai and Oba's correction for a charge's images. A level (q/q′) is the Fermi level at which those charges tie. Levels are counted from the same method's conduction edge in the perfect cell, with its atoms at rest, so a negative one is in the gap and a positive one in the band. A hop moves an O or H by over 1.5 Å to another site, or changes what an H is bonded to. It keeps any trapped electrons at every minimum and saddle on its way, and in r²SCAN has a barrier back of at least 0.15 eV. Its barrier is r²SCAN's highest saddle over the start, with no zero-point energy or correction for images. Where it has several, those within 0.1 eV of that one were tested too, and some lower ones, as where its prefactor is large. Its rate adds the waiting time over any of them that lengthens the wait by a quarter or more in some method. An untested one may still be the slowest. A rate is along that one way, and counts no time in any minimum but the start. A hop's end may fall further. A single hop may be undone, so these aren't the activation energies of diffusion. Rates are from harmonic transition-state theory with quantum modes and no thermal expansion, times Skodje and Truhlar's tunnelling factor for a parabolic barrier. A prefactor is one saddle's rate divided by exp(−barrier/kT), so it includes the zero-point energy, which the barrier leaves out. Every method's rate has r²SCAN's prefactor, in which any other mode within 15 cm⁻¹ of zero counts as 15. A site that has no such form, as one that traps nothing, has no value. A hop is a site's lowest of its sort in r²SCAN, even where the defect would sooner ionise. A site has no value where none of that sort was converged, and may have none where its search suggests a lower one, so those that have one needn't be typical. Nor has it one in a method in which the hop is shallow, with a filled level at its start or a counted saddle over the conduction edge or within 0.3 eV of it. Two sites of a cell that give the same values, as where they lead to one form, count once. Each quantity is over the sites that have it in all the methods shown, and a method that lacks over a fifth of its sites isn't shown. Sites are grouped by the metals about the vacant site, the hydroxyl's O or the hydride, and for a level about the O that was taken out.", "film's_making": "The film is modelled by 6 cubic and periodic cells of 155 atoms, with no surface and no hydrogen of their own. They're fully oxidised (In at +3, Si at +4), so no cation dopes them, and they have no carriers. A learned potential cooled each from a melt, at 30 K/ps from 1,900 to 700 K, at no pressure. Its cations began mixed at random, and cells so small can't show whether they would separate. r²SCAN relaxed the cells to zero pressure, though a cube keeps a shear stress, mostly of 1 to 2 GPa, and aged them: it put a vacancy (neutral, and +2) or a proton at each O, or a hydride beside each metal atom, relaxed, undid that and relaxed again, and kept forms that were over 0.04 eV lower with no O–O or metal–metal bond. A wider search can still find lower ones. A sputtered or ALD film isn't made so, and its structure may differ.", "known_errors": {"levels": "A random sample of defects was repeated, across some tens of amorphous oxides of In or Sn with various other cations. At the same structures, 34 r²SCAN levels differed in VASP by 0.03 eV, and 70 formation energies by 0.05 (root mean squares; 2 and 4% of the gap). From each method's conduction edge, 136 levels lay on average 0.53 eV higher in r²SCAN than in the RPA with G₀W₀'s edge, and 0.38 higher in HSE06 (20 and 14% of G₀W₀'s gap). DD-PBE0's and HISS's differed from the RPA's by 2 and 4% of it (root mean squares), though their gaps are 19 and 23% wider. None of those was a one-electron level, or that of a hydroxyl's own search. The following tests are of the same methods in amorphous In–Ga–Zn oxides, and not in this film. At 34 sites r²SCAN's search was repeated with twice the effort and another seed. Of their 60 forms, 49 kept their energy within 0.05 eV. Seven came out lower, by up to 0.4 eV (about 30% of r²SCAN's gap), and four higher, by up to 0.75. Forms in five compositions were relaxed again in cells eight times as large, in r²SCAN at the lower cutoff and with no new search. Some bare vacancies then gave their electrons to the band, and fell by 0.4 to 1.5 eV (30% of r²SCAN's gap or more), so the small cell can hold forms that a film wouldn't. They were all three neutral ones whose filled level lay within 0.3 eV of the conduction edge, three of 13 from there to 0.7, and seven of nine at +1 within 0.6, but none of 13 deeper forms. With electrons kept at the defect, 39 levels moved by 0.05 eV (root mean square; 4% of that gap), and 81 formation energies by 0.06, but 20 others, in which more than five atoms move over 0.5 Å, by 0.18 (15%). Where the ionised vacancy barely stays at its site, how far it settles depends on the search. ", "hops": "A random sample of defects was repeated, across some tens of amorphous oxides of In or Sn with various other cations. At the same structures, 55 r²SCAN barriers differed in VASP by 0.04 eV (root mean square; 5% of their mean). Against the RPA at the same structures, 227 barriers differed by 14% of their mean in r²SCAN, 8% in HSE06, 7% in DD-PBE0 and 18% in HISS (root mean squares). On average r²SCAN's were 7% lower, and HISS's 7% higher. The following tests are of the same methods in amorphous In–Ga–Zn oxides, and not in this film. At 34 sites r²SCAN's search was repeated with twice the effort and another seed. Of their 50 lowest barriers, 37 stayed within 0.05 eV. The rest moved by a median of 24%, and three several-fold, mostly as the defect began in another form. At the full cutoff and with opposite finite differences, 12 hops' r²SCAN prefactors moved by 0.08 of a decade (root mean square; 20%), but the harmonic approximation itself wasn't tested. Converged again in cells eight times as large, in r²SCAN at the lower cutoff, 61 barriers moved by 0.10 eV (root mean square; 12% of their mean), and most where the defect rearranges the film widely. Nine more had saddles whose filled level lay over r²SCAN's conduction edge or within 0.3 eV of it, and at least four of those ionised. Even with their electrons kept at the defect, the nine fell by 25% on average (17% in HSE06 at those structures), and two by over 75%. "}, "lab_check": {"levels": "Nothing that this method gives for defects in this film has been checked against measurements. Against six measured amorphous oxides with Sn or Mg, HSE06's gaps were on average 31% too narrow, and HISS's and DD-PBE0's 12 and 15% off (root mean squares). What follows is of the same method in oxides of In, Ga and Zn alone. We found no measured thermodynamic level or formation energy of this defect in an amorphous film, so those and their trends with composition are unchecked. In crystalline ZnO, each method makes the vacancy deep, with no stable +1 charge, as is observed. Its filled level's depth there was 32% (1.0 eV) less than its absorption peak's energy in HSE06, which misses our bar of 0.8 eV, and 9 to 11% less in DD-PBE0 and HISS. With no bar set, 53 neutral vacancies' filled levels in amorphous InGaZnO₄ were compared with the mean optical depths of states in two sorts of transistor, which were put down to vacancies only by comparison with DFT. On average HSE06's were 17 and 31% too shallow, DD-PBE0's 36 and 13% too deep, and HISS's within 15%. HSE06's gap of amorphous InGaZnO₄ is 21% under measured ones, and DD-PBE0's and HISS's are 8 to 9% over.", "hops": "Nothing that this method gives for defects in this film has been checked against measurements. Against six measured amorphous oxides with Sn or Mg, HSE06's gaps were on average 31% too narrow, and HISS's and DD-PBE0's 12 and 15% off (root mean squares). What follows is of the same method in oxides of In, Ga and Zn alone. We found no measured barrier or rate that is known to be this defect's, so these values are unchecked. Models of films' anneals and transistors' drift that were built on like calculations have missed their tests against measurements."}, "density_g/cm³": 6.14, "sites": "24 in 6 cells, each chosen at random, apart from its cell's others", "of_which_are_in_a_lower_form_of_their_cell,_to_which_the_defect_led,_and_needn't_be_typical": 1, "mean_gap_eV": {"r²SCAN": 1.38, "HSE06": 2.38, "DD-PBE0": 3.31, "HISS": 3.33, "HSE06, relaxed": 2.46}, "sites_that_trap_no_further_electrons_in_r²SCAN,_which_alone_searched_them": 1, "other_sites_by_their_stable_charge_at_the_conduction_edge,_before_any_hop": {"r²SCAN": {"+2": 21, "0": 2}, "HSE06": {"+2": 20, "0": 3}, "DD-PBE0": {"+2": 13, "0": 10}, "HISS": {"+2": 16, "0": 7}, "HSE06, relaxed": {"+2": 16, "0": 3}}, "sites_whose_lowest_way_out_found_in_r²SCAN_is_to_ionise,_by_charge": {"0": 20}, "the level (+2/0) from the conduction edge, in eV": {"sites": 19, "mean": {"r²SCAN": 0.71, "HSE06": 0.56, "DD-PBE0": 0.18, "HISS": 0.28, "HSE06, relaxed": 0.51}, "standard_deviation": {"r²SCAN": 0.51, "HSE06": 0.53, "DD-PBE0": 0.53, "HISS": 0.55, "HSE06, relaxed": 0.53}, "least": {"r²SCAN": -0.16, "HSE06": -0.33, "DD-PBE0": -0.74, "HISS": -0.76, "HSE06, relaxed": -0.38}, "most": {"r²SCAN": 1.48, "HSE06": 1.35, "DD-PBE0": 0.98, "HISS": 1.11, "HSE06, relaxed": 1.29}, "HSE06's_mean_by_the_metals": {"In2Si": "0.85 at 11 sites", "In4": "0.20 at 6 sites"}, "note": "It leaves out the 1 at which r²SCAN traps nothing, and so is probably too deep for the film as a whole. At 3 of those 19 sites it rests on a form that is shallow in r²SCAN, with a filled level over the conduction edge or within 0.3 eV of it, and half or more of such forms ionised in a larger cell of an In–Ga–Zn oxide."}, "the level (+2/0) from the conduction edge once each charge has made the most downhill of its lowest few hops, if any, in eV": {"sites": 19, "mean": {"r²SCAN": 0.84, "HSE06": 0.69, "DD-PBE0": 0.31, "HISS": 0.42, "HSE06, relaxed": 0.65}, "standard_deviation": {"r²SCAN": 0.46, "HSE06": 0.47, "DD-PBE0": 0.47, "HISS": 0.5, "HSE06, relaxed": 0.46}, "least": {"r²SCAN": -0.02, "HSE06": -0.15, "DD-PBE0": -0.55, "HISS": -0.5, "HSE06, relaxed": -0.17}, "most": {"r²SCAN": 1.69, "HSE06": 1.57, "DD-PBE0": 1.19, "HISS": 1.33, "HSE06, relaxed": 1.51}, "HSE06's_mean_by_the_metals": {"In2Si": "0.93 at 11 sites", "In4": "0.44 at 6 sites"}, "note": "It leaves out the 1 at which r²SCAN traps nothing, and so is probably too deep for the film as a whole. At 3 of those 19 sites it rests on a form that is shallow in r²SCAN, with a filled level over the conduction edge or within 0.3 eV of it, and half or more of such forms ionised in a larger cell of an In–Ga–Zn oxide."}, "the level (+2/0) from the conduction edge with both charges at the chosen site, before any settling elsewhere, in eV": {"sites": 17, "mean": {"r²SCAN": 0.57, "HSE06": 0.41, "DD-PBE0": 0.03, "HISS": 0.11, "HSE06, relaxed": 0.35}, "standard_deviation": {"r²SCAN": 0.53, "HSE06": 0.54, "DD-PBE0": 0.54, "HISS": 0.55, "HSE06, relaxed": 0.54}, "least": {"r²SCAN": -0.16, "HSE06": -0.33, "DD-PBE0": -0.74, "HISS": -0.76, "HSE06, relaxed": -0.38}, "most": {"r²SCAN": 1.48, "HSE06": 1.35, "DD-PBE0": 0.98, "HISS": 1.11, "HSE06, relaxed": 1.29}, "HSE06's_mean_by_the_metals": {"In2Si": "0.73 at 10 sites", "In4": "-0.10 at 5 sites"}, "note": "It leaves out the 1 at which r²SCAN traps nothing, and so is probably too deep for the film as a whole. At 2 of those 17 sites it rests on a form that is shallow in r²SCAN, with a filled level over the conduction edge or within 0.3 eV of it, and half or more of such forms ionised in a larger cell of an In–Ga–Zn oxide."}, "the formation energy at charge +2, in eV": {"sites": 20, "mean": {"r²SCAN": 2.59, "HSE06": 2.68, "DD-PBE0": 3.51, "HISS": 3.73, "HSE06, relaxed": 2.77}, "standard_deviation": {"r²SCAN": 0.77, "HSE06": 0.79, "DD-PBE0": 0.79, "HISS": 0.83, "HSE06, relaxed": 0.8}, "least": {"r²SCAN": 1.28, "HSE06": 1.36, "DD-PBE0": 2.17, "HISS": 2.31, "HSE06, relaxed": 1.41}, "most": {"r²SCAN": 3.76, "HSE06": 3.87, "DD-PBE0": 4.73, "HISS": 5.17, "HSE06, relaxed": 3.95}, "HSE06's_mean_by_the_metals": {"In2Si": "2.74 at 8 sites", "In3": "2.65 at 5 sites", "In4": "2.63 at 7 sites"}}, "the formation energy at charge 0, in eV": {"sites": 22, "mean": {"r²SCAN": 3.98, "HSE06": 3.76, "DD-PBE0": 3.83, "HISS": 4.25, "HSE06, relaxed": 3.76}, "standard_deviation": {"r²SCAN": 0.67, "HSE06": 0.68, "DD-PBE0": 0.67, "HISS": 0.69, "HSE06, relaxed": 0.68}, "least": {"r²SCAN": 2.99, "HSE06": 2.75, "DD-PBE0": 2.83, "HISS": 3.27, "HSE06, relaxed": 2.77}, "most": {"r²SCAN": 5.01, "HSE06": 4.81, "DD-PBE0": 4.88, "HISS": 5.35, "HSE06, relaxed": 4.82}, "HSE06's_mean_by_the_metals": {"In2Si": "4.25 at 12 sites", "In3": "3.20 at 4 sites", "In4": "3.17 at 6 sites"}, "note": "At 5 of those 22 sites it rests on a form that is shallow in r²SCAN, with a filled level over the conduction edge or within 0.3 eV of it, and half or more of such forms ionised in a larger cell of an In–Ga–Zn oxide."}, "the trapped electrons' Kohn–Sham level, where it's the highest filled one, at charge 0, from the conduction edge, in eV": {"sites": 22, "mean": {"r²SCAN": -0.69, "HSE06": -1.23, "DD-PBE0": -2.05, "HISS": -1.73, "HSE06, relaxed": -1.35}, "standard_deviation": {"r²SCAN": 0.37, "HSE06": 0.48, "DD-PBE0": 0.52, "HISS": 0.61, "HSE06, relaxed": 0.43}, "least": {"r²SCAN": -1.3, "HSE06": -2.06, "DD-PBE0": -2.94, "HISS": -2.8, "HSE06, relaxed": -2.09}, "most": {"r²SCAN": -0.05, "HSE06": -0.34, "DD-PBE0": -1.06, "HISS": -0.55, "HSE06, relaxed": -0.59}, "HSE06's_mean_by_the_metals": {"In2Si": "-1.46 at 12 sites", "In3": "-1.00 at 4 sites", "In4": "-0.91 at 6 sites"}, "note": "It leaves out any site whose level is buried in the valence band in one of these methods, and so may be too shallow. At 5 of those 22 sites it rests on a form that is shallow in r²SCAN, with a filled level over the conduction edge or within 0.3 eV of it, and half or more of such forms ionised in a larger cell of an In–Ga–Zn oxide."}, "the barrier of the lowest hop found at charge +2 (the vacancy moves), in eV": {"sites": 19, "mean": {"r²SCAN": 0.67, "HSE06": 0.7, "DD-PBE0": 0.71, "HISS": 0.75, "HSE06, relaxed": 0.7}, "standard_deviation": {"r²SCAN": 0.43, "HSE06": 0.44, "DD-PBE0": 0.45, "HISS": 0.5, "HSE06, relaxed": 0.44}, "least": {"r²SCAN": 0.23, "HSE06": 0.33, "DD-PBE0": 0.34, "HSE06, relaxed": 0.34}, "most": {"r²SCAN": 1.67, "HSE06": 1.88, "DD-PBE0": 1.94, "HISS": 2.16, "HSE06, relaxed": 1.87}, "HSE06's_mean_by_the_metals": {"In2Si": "0.97 at 8 sites", "In3": "0.49 at 5 sites", "In4": "0.51 at 6 sites"}}, "log10 of the rate per second of the lowest hop found at charge +2 (the vacancy moves), at 100 °C": {"sites": 19, "mean": {"r²SCAN": 4.0, "HSE06": 3.6, "DD-PBE0": 3.5, "HISS": 2.8, "HSE06, relaxed": 3.6}, "standard_deviation": {"r²SCAN": 5.5, "HSE06": 5.5, "DD-PBE0": 5.6, "HISS": 6.1, "HSE06, relaxed": 5.5}}, "log10 of the rate per second of the lowest hop found at charge +2 (the vacancy moves), at 250 °C": {"sites": 19, "mean": {"r²SCAN": 6.6, "HSE06": 6.3, "DD-PBE0": 6.2, "HISS": 5.7, "HSE06, relaxed": 6.3}, "standard_deviation": {"r²SCAN": 3.9, "HSE06": 3.9, "DD-PBE0": 3.9, "HISS": 4.2, "HSE06, relaxed": 3.8}}, "log10 of the rate per second of the lowest hop found at charge +2 (the vacancy moves), at 400 °C": {"sites": 19, "mean": {"r²SCAN": 8.0, "HSE06": 7.8, "DD-PBE0": 7.8, "HISS": 7.4, "HSE06, relaxed": 7.8}, "standard_deviation": {"r²SCAN": 3.0, "HSE06": 3.0, "DD-PBE0": 3.0, "HISS": 3.2, "HSE06, relaxed": 2.9}}, "the barrier of the lowest hop found at charge 0 (the vacancy moves), in eV": {"sites": 15, "mean": {"DD-PBE0": 1.47}, "standard_deviation": {"DD-PBE0": 0.59}, "least": {"DD-PBE0": 0.36}, "most": {"DD-PBE0": 2.29}, "note": "In r²SCAN the defect would probably ionise first at 12 of them, and the hop is shallow at 10 of them, where a larger cell would probably lower its barrier."}, "log10 of the rate per second of the lowest hop found at charge 0 (the vacancy moves), at 100 °C": {"sites": 15, "mean": {"DD-PBE0": -6.5}, "standard_deviation": {"DD-PBE0": 7.4}}, "log10 of the rate per second of the lowest hop found at charge 0 (the vacancy moves), at 250 °C": {"sites": 15, "mean": {"DD-PBE0": -0.8}, "standard_deviation": {"DD-PBE0": 5.1}}, "log10 of the rate per second of the lowest hop found at charge 0 (the vacancy moves), at 400 °C": {"sites": 15, "mean": {"DD-PBE0": 2.3}, "standard_deviation": {"DD-PBE0": 3.9}}}